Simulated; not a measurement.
{"formula": "C17H15ClO2S", "space_group": "P-1", "property": "spin–orbit splittings at the band edges", "method": {"name": "r²SCAN with spin–orbit coupling", "program": "dft", "known_error": "In our tests on 11 semiconductors with no atom heavier than tellurium, r²SCAN's split-off energies were typically 5% under the measured ones (in Carrier and Wei, arXiv:cond-mat/0403409), while its gaps are usually too narrow, and its spin splittings have had only one test against measurement (Sakano et al., arXiv:1205.3005)."}, "notes": ["The bands, and so the gap, were made self-consistent with spin–orbit coupling, with no atom moved.", "The crystal has an inversion, which with time reversal keeps every level twofold, so no band's spins are split.", "Coordinates of k are in the reciprocal axes of the conventional cell.", "The remaining notes are on the crystal's structure and ground state.", "In a crystal of molecules, the gap in r²SCAN+rVV10 was typically 35 to 45% narrower than by G₀W₀ in our tests."], "structure": {"cell": {"a": 5.973, "b": 9.916, "c": 12.549, "alpha": 83.95, "beta": 80.02, "gamma": 84.72}, "sites": [["C", "2i", -0.0094, 0.2756, 0.495], ["C", "2i", 0.0026, 0.0591, 0.2819], ["C", "2i", 0.0412, 0.817, 0.5752], ["C", "2i", 0.038, 0.6468, 0.0718], ["C", "2i", 0.0489, 0.1317, 0.0696], ["C", "2i", 0.1013, 0.1632, 0.3263], ["C", "2i", 0.1707, 0.7059, 0.4014], ["C", "2i", 0.1749, 0.815, 0.9303], ["C", "2i", 0.1857, 0.977, 0.6458], ["C", "2i", 0.1842, 0.2968, 0.925], ["C", "2i", 0.1836, 0.3485, 0.4612], ["C", "2i", 0.2189, 0.7019, 1.0005], ["C", "2i", 0.2281, 0.1845, 0.9968], ["C", "2i", 0.2923, 0.2376, 0.2952], ["C", "2i", 0.3349, 0.3304, 0.3638], ["C", "2i", 0.3555, 0.0752, 0.646], ["C", "2i", 0.4601, 0.5884, 0.6685], ["H", "2i", 0.1141, 0.6315, 0.3558], ["H", "2i", 0.1882, 0.8017, 0.3501], ["H", "2i", 0.2181, 0.4217, 0.5138], ["H", "2i", 0.3138, 0.8629, 0.8765], ["H", "2i", 0.3217, 0.3394, 0.867], ["H", "2i", 0.2978, 0.142, 0.7106], ["H", "2i", 0.3418, 0.6711, 0.4177], ["H", "2i", 0.322, 0.6442, 0.7186], ["H", "2i", 0.3913, 0.6571, 1.0006], ["H", "2i", 0.3992, 0.1365, 0.9938], ["H", "2i", 0.3854, 0.135, 0.5675], ["H", "2i", 0.4058, 0.2236, 0.2194], ["H", "2i", 0.3954, 0.5623, 0.5977], ["H", "2i", 0.5178, 0.0227, 0.6607], ["H", "2i", 0.5016, 0.4932, 0.716], ["O", "2i", 0.2162, 0.9017, 0.5585], ["O", "2i", 0.3582, 0.9615, 0.1502], ["S", "2i", 0.1045, 0.984, 0.1604], ["Cl", "2i", 0.0949, 0.5054, 0.1599]], "relaxed_in": "r²SCAN+rVV10", "starting_structure": "a measured one from the Crystallography Open Database"}, "values": {"r²SCAN_gap_without_the_coupling_eV": 3.44, "r²SCAN_gap_with_the_coupling_eV": 3.44, "valence_top_at": "zone-boundary point k = (0, 0.5, 0.5)", "conduction_bottom_at": "zone-boundary point k = (0.5, 0, 0)", "valence_spin_splitting_meV": 0, "valence_spin_splitting_coefficient_α_eV_Å": 0, "conduction_spin_splitting_meV": 0, "conduction_spin_splitting_coefficient_α_eV_Å": 0}, "ground_state": {"method": "r²SCAN+rVV10", "program": "dft", "energy_above_hull_meV_per_atom": 207, "magnetic_order": "none"}, "notes_on_the_results": {"notes": ["Without the coupling, neither edge is a threefold level that lies clear of the other bands, so no split-off energy is given."]}, "run_times": {"this_property": ["r²SCAN single point, 2 runs (72 atoms): 16 s (16 k-points) and 34 s (63 k-points) on 16 vCPUs (Intel Xeon).", "r²SCAN single point with band energies, 3 runs (72 atoms, 16 k-points): from 12 s (bands at 15 k-points) to 57 s (bands at 59 k-points) on 16 vCPUs (Intel Xeon), summing to 1.9 min.", "r²SCAN+SOC single point with band energies (72 atoms, 16 k-points, with a search for the band edges over many further k-points): 48 s on 16 vCPUs (Intel Xeon).", "Together these used 56 vCPU-minutes."]}}